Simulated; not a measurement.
{"formula": "Hg2Cd2ZnTe5", "space_group": "I-4m2", "property": "second-order optical susceptibility", "method": {"name": "r²SCAN perturbation theory to third order, for the electrons at low frequency with the ions held, on the structure from r²SCAN+rVV10", "program": "The DFT code, with our own scripts for the figures over directions", "known_error": "The error of these figures isn't known, since our tests against measurement counted no such run."}, "notes": ["The response has local fields but no excitons, and keeps r²SCAN's own gap, which is about 0.5 eV on its k-mesh, though a mesh can miss the band edges.", "If spin–orbit coupling, which this response leaves out, makes the real gap narrower than r²SCAN's is without it, the electrons' response is probably larger, and if it closes or inverts the gap these values don't hold.", "The remaining notes are on the crystal's structure and ground state.", "The ground state's two gaps alone don't show whether spin–orbit coupling has inverted the bands.", "With spin–orbit coupling a gap in r²SCAN+rVV10 is usually too narrow, unless the bands are inverted, so it needn't be nearer the real one than the gap without."], "caution": "Some of these results are doubtful; see the notes after them.", "values": {"powder_d_pm_per_V": null, "largest_d_with_pump_and_harmonic_polarised_alike_pm_per_V": null}, "structure": {"cell": {"a": 4.536, "c": 32.356}, "sites": [["Hg", "4e", 0, 0, 0.1985], ["Cd", "4e", 0, 0, 0.4046], ["Zn", "2a", 0, 0, 0], ["Te", "2c", 0, 0.5, 0.25], ["Te", "4f", 0, 0.5, 0.0438], ["Te", "4f", 0, 0.5, 0.6467]], "relaxed_in": "r²SCAN+rVV10", "starting_structure": "a calculated one, made by putting other elements into a structure from the Materials Project or the Crystallography Open Database and relaxing it with the learned potential PET-OMat"}, "ground_state": {"method": "r²SCAN+rVV10", "program": "dft", "energy_above_hull_meV_per_atom": 11, "magnetic_order": "none"}, "notes_on_the_results": {"notes": ["This run failed a check, so its figures are only in these notes, as calculated, and aren't given as values. In r²SCAN+rVV10 the least direct gap is only 0.46 eV, under our limit of 0.7 eV, below which a response of third order depends strongly on the gap, and may not be converged.", "d = χ⁽²⁾/2 in pm/V, with x, y and z along a, b and c: d₃₁ = −218, and symmetry gives the rest.", "Kurtz and Perry's root mean square over orientations, as for a powder, is 184 pm/V. With the pump and its harmonic polarised alike, d reaches 252 pm/V, at θ = 55° from z and φ = 0° from x.", "The electrons' refractive index at low frequency is 3.180 for light polarised across c and 3.103 along it. Miller's ratio, the powder's d over the cube of the mean susceptibility of 8.95, is 0.257 pm/V. The run bounds its own numerical error at 0.33 pm/V in an entry of d.", "The remaining notes are on the crystal's structure and ground state.", "In r²SCAN+rVV10, a gap as narrow as this crystal's is often half the real one, or less."]}, "run_times": {"this_property": ["r²SCAN DFPT Raman tensors and χ⁽²⁾ with their ground state (10 atoms, 25 k-points, 200-point k-mesh for the density and further k-points of its own for the field's response): 18 min on 16 vCPUs (AMD EPYC)."]}}